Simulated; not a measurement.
{"formula": "C12H16BrFN2Pd", "space_group": "P-1", "property": "effective masses", "method": {"name": "r²SCAN+rVV10 without spin–orbit coupling or phonons, as the bare bands' conductivity masses, averaged over each edge's carriers at 300 K", "program": "The DFT code and BoltzTraP2 26.3.1"}, "notes": ["A carrier's mass is the harmonic mean over directions.", "The distance to the next band is the least at one k-point, among the states within 0.1 eV of the edge.", "A density-of-states mass gives the effective density of states at 300 K, and can lie under the conductivity mass where a band isn't parabolic.", "Values are capped at 50 mₑ. A heavier mass is only rough, and the interpolation's noise can make it far too light.", "Coordinates of k are in the reciprocal axes of the conventional cell.", "The remaining notes are on the crystal's structure and ground state.", "In a crystal of molecules, the gap in r²SCAN+rVV10 was typically 35 to 45% narrower than by G₀W₀ in our tests."], "caution": "Some of these results are doubtful; see the notes after them.", "values": {"electron_mass_mₑ": 3.0, "electron_masses_by_direction_mₑ": {"along b": 1.3, "at 8° from the normal to the bc plane": 4.8, "normal to the ab plane": "over 50"}, "electron_density_of_states_mass_mₑ": 3.7, "effective_density_of_conduction_states_at_300_K_per_cm3": 1.8e+20, "conduction_bottom_at": "zone-boundary point k = (0, 0, 0.5)", "distance_to_the_next_conduction_band_eV": 0.22, "hole_mass_mₑ": 18, "hole_masses_by_direction_mₑ": {"at 6° from b": 7.9, "at 9° from the normal to the bc plane": 26, "normal to the ab plane": "over 50"}, "hole_density_of_states_mass_mₑ": 9.8, "effective_density_of_valence_states_at_300_K_per_cm3": 7.7e+20, "valence_top_at": "zone-boundary point k = (0, 0.5, 0.5)", "distance_to_the_next_valence_band_eV": 0.04}, "structure": {"cell": {"a": 5.184, "b": 9.992, "c": 13.522, "alpha": 81.05, "beta": 81.4, "gamma": 75.94}, "sites": [["N", "2i", 0.1506, 0.3491, 0.3414], ["N", "2i", 0.2749, 0.3346, 0.9558], ["H", "2i", 0.0729, 0.7295, 0.4772], ["H", "2i", 0.0477, 0.1193, 0.4611], ["H", "2i", 0.093, 0.0732, 0.2178], ["H", "2i", 0.1272, 0.3545, 0.0145], ["H", "2i", 0.1968, 0.9483, 0.906], ["H", "2i", 0.2085, 0.1449, 0.5616], ["H", "2i", 0.2567, 0.6325, 0.3024], ["H", "2i", 0.2155, 0.4528, 0.5], ["H", "2i", 0.2906, 0.1234, 0.0159], ["H", "2i", 0.3279, 0.7845, 0.6722], ["H", "2i", 0.3657, 0.8975, 0.558], ["H", "2i", 0.4402, 0.3579, 0.9753], ["H", "2i", 0.4671, 0.0947, 0.3387], ["H", "2i", 0.4665, 0.8482, 0.0868], ["H", "2i", 0.4756, 0.5752, 0.5796], ["H", "2i", 0.4867, 0.3192, 0.5382], ["Pd", "2i", 0.1211, 0.4631, 0.8331], ["C", "2i", 0.0195, 0.291, 0.8108], ["C", "2i", 0.0467, 0.4228, 0.2764], ["C", "2i", 0.0619, 0.9724, 0.2089], ["C", "2i", 0.1012, 0.0411, 0.8602], ["C", "2i", 0.1062, 0.1965, 0.4965], ["C", "2i", 0.151, 0.7218, 0.2564], ["C", "2i", 0.1429, 0.1704, 0.8707], ["C", "2i", 0.1855, 0.8526, 0.2648], ["C", "2i", 0.295, 0.27, 0.4227], ["C", "2i", 0.3234, 0.1857, 0.9429], ["C", "2i", 0.3866, 0.374, 0.4733], ["C", "2i", 0.467, 0.8358, 0.6207], ["Br", "2i", 0.2905, 0.6615, 0.8781], ["F", "2i", 0.3482, 0.8635, 0.3321]], "relaxed_in": "r²SCAN+rVV10", "starting_structure": "a measured one from the Crystallography Open Database"}, "ground_state": {"method": "r²SCAN+rVV10", "program": "dft", "energy_above_hull_meV_per_atom": 213, "magnetic_order": "none"}, "notes_on_the_results": {"notes": ["Electrons, whose edge lies at the zone-boundary point k = (0, 0, 0.5): 1.29 mₑ along b, 4.75 at 8° from the normal to the bc plane and 120 normal to the ab plane, with a harmonic mean of 3.02. Their density-of-states mass, with all bands and valleys, is 3.70 mₑ. At the edge's own wavevector, the next band lies 0.33 eV higher. Among the states within 0.1 eV of the edge, that vertical distance falls to about 0.22 eV.", "Holes, whose edge lies at the zone-boundary point k = (0, 0.5, 0.5): 7.94 mₑ at 6° from b, 26.5 at 9° from the normal to the bc plane and 5800 normal to the ab plane, with a harmonic mean of 18.3. Their density-of-states mass, with all bands and valleys, is 9.83 mₑ. At the edge's own wavevector, the next band lies 0.14 eV lower. Among the states within 0.1 eV of the edge, that vertical distance falls to about 0.04 eV.", "HSE06 puts the conduction bottom at Γ, so the electrons' masses may differ from these.", "The remaining notes are on the crystal's structure and ground state.", "Its volume ends 5% smaller than in the measured structure from which it began. The calculation leaves out thermal and zero-point expansion."], "on_the_method": {"known_error": "We have no test on crystals of molecules or on bands as narrow as its electrons' and holes', whose masses depend strongly on the functional, and whose real carriers often hop as small polarons."}}, "run_times": {"this_property": ["r²SCAN+rVV10 single point with band energies, 6 runs (66 atoms, 16 k-points): from 15 s (bands at 1 k-point) to 89 s (bands at 320 k-points) on 16 vCPUs (Intel Xeon), summing to 5.0 min.", "BoltzTraP2, band interpolation and Boltzmann transport (66 atoms, 9 bands, 524 irreducible k-points): 6 s on 4 vCPUs (Intel Xeon).", "Together these used 80 vCPU-minutes."]}}